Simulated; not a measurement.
{"formula": "CaLaY2Se4", "space_group": "P2/m", "property": "orbital make-up of the electronic states", "method": {"name": "r²SCAN+rVV10, with Löwdin's projections of the states", "program": "our DFT code", "known_error": "In our tests on 61 crystals, our DFT code and VASP agreed within 0.05 eV on a centre and 1 point on a share nine times in ten, but another choice of orbitals often changes a share by 10 to 60% of itself, and typically moves a centre by 0.1 eV, or by 0.3 for an early metal's d and 0.7 for a metal's p."}, "notes": ["Our DFT code projects the states on free atoms' orbitals, made orthogonal by Löwdin's method, and our own script averages over energy, so counts and shares are approximate.", "A shell's centre is the mean energy of the middle 80% of its filled states, over all its element's atoms, and its marks are the means around their 10% and 90% points. Its count includes its share of the bonds, so a formally empty shell has one too.", "Energies are from the Fermi level, and states are counted down to −12 eV, or −17 for La 5d, Y 4d and Se 4p. A shell may have gaps between its marks, so its centre is a mean and needn't be a level. Weight in a distant band can pull a mark far out, and the centre too.", "Densities of states are of both spins, and are converged to about 5%, except beside narrow peaks and in dips. Those at the Fermi level are averaged over about 0.1 eV, so beside a steep edge they take in its tail.", "The rest of the states lies in shells that aren't named, such as most elements' outer s, or in no orbital, as between the atoms. Most metals' empty p shells aren't projected on, so their neighbours' counts and shares take in part of that weight.", "The empty d shell of Ca is projected on for the shares, and not for the counts.", "The d shells of Ca, La and Y are wide enough to take in part of the neighbours' states, so their weight in the filled states and at the Fermi level can be too high.", "The f shell of La is empty in the free atom, so its count is mixed in from other states, and its weight in the filled states and at the Fermi level depends much on the projection.", "These states are calculated without spin–orbit coupling, which would split Se 4p."], "values": {"filled_shells": {"La 5d": {"electrons_per_atom": 2.3, "centre_eV": null, "lower_mark_eV": null, "upper_mark_eV": -0.3}, "La 4f": {"electrons_per_atom": 0.2, "centre_eV": -2.44, "lower_mark_eV": -5.1, "upper_mark_eV": -0.1}, "Y 4d": {"electrons_per_atom": 2.1, "centre_eV": null, "lower_mark_eV": null, "upper_mark_eV": -0.3}, "Se 4p": {"electrons_per_atom": 4.7, "centre_eV": -4.89, "lower_mark_eV": -6.0, "upper_mark_eV": -4.0}}, "states_at_the_fermi_level_per_eV_per_atom": 0.43, "mean_states_per_eV_per_atom_in_ranges_from_the_fermi_level": {"−1.5 to 0 eV": 0.24, "−0.3 to 0 eV": 0.36, "0 to 0.3 eV": 0.48, "0 to 1.5 eV": 0.8}, "shares_at_the_fermi_level_percent": {"Y 4d": 49, "La 5d": 23, "Ca 3d": 7, "Se 4p": 7, "La 4f": 6, "the rest": 7}, "states_at_the_fermi_level_per_eV_per_atom_of_its_element": {"Ca 3d": 0.25, "La 5d": 0.78, "La 4f": 0.22, "Y 4d": 0.85, "Se 4p": 0.063}}, "structure": {"cell": {"a": 7.19, "b": 4.124, "c": 7.193, "beta": 109.19}, "sites": [["Ca", "1a", 0, 0, 0], ["La", "1f", 0, 0.5, 0.5], ["Y", "1e", 0.5, 0.5, 0], ["Y", "1g", 0.5, 0, 0.5], ["Se", "2m", 0.263, 0, 0.7618], ["Se", "2n", 0.2585, 0.5, 0.2462]], "relaxed_in": "r²SCAN+rVV10", "starting_structure": "a calculated one from the Alexandria database"}, "ground_state": {"method": "r²SCAN+rVV10", "program": "our DFT code", "energy_above_hull_meV_per_atom": 22, "magnetic_order": "none"}, "notes_on_the_results": {"notes": ["Part of La 5d lies far down, among the s bands, which pull its lower mark down to −10.5 eV, and can pull its centre too, which comes out at −3.62 eV, so neither is given as a value.", "Part of Y 4d lies far down, among the s bands, which pull its lower mark down to −10.6 eV, and can pull its centre too, which comes out at −3.76 eV, so neither is given as a value.", "Within 1.5 eV of the Fermi level the density of states, per eV and atom and averaged over about 0.1 eV, is highest (2.09) at the upper end of that range. Within 1.5 eV of the Fermi level it is lowest (0.078) at the lower end of that range."]}, "run_times": {"this_property": ["Our DFT code, r²SCAN+rVV10 single point with density of states, 2 runs (8 atoms, 324 k-points, 1,600-point k-mesh for the density of states): 31 to 44 s each on 16 vCPUs (AMD EPYC).", "Of these, the runs added for the analysis of the shells (methods run: r²SCAN+rVV10) used 8.3 vCPU-minutes.", "Of these, the runs added for the analysis of the Fermi level (methods run: r²SCAN+rVV10) used 12 vCPU-minutes.", "A calculation may also rest on runs that weren't added for it."]}}